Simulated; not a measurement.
{"formula": "La2Pt2Zn", "space_group": "P4/mbm", "property": "Bader charges", "method": {"name": "r²SCAN, with Bader's analysis of the density", "program": "our DFT code", "known_error": "In our tests on over 100 crystals, our DFT code's and VASP's mean charges of an element differed by 0.01 e in the median, and by about 0.3 e at most, in perchlorates, where our DFT code's match a calculation with all the electrons."}, "notes": ["A Bader charge is not an oxidation state: in a salt it's usually smaller, and in an alloy it also counts how the atoms share the space.", "Our own script averages the atoms' charges, and gives any maximum of the density on a bond between two like atoms of a non-metal or metalloid to those atoms.", "Electrons between the atoms, as in an electride, count as an atom's unless the density has a maximum there.", "The values leave out spin–orbit coupling."], "structure": {"cell": {"a": 7.737, "c": 3.98}, "sites": [["La", "4g", 0.1742, 0.6742, 0], ["Pt", "4h", 0.3677, 0.8677, 0.5], ["Zn", "2b", 0, 0, 0.5]], "relaxed_in": "r²SCAN", "starting_structure": "a calculated one from the Alexandria database"}, "values": {"mean_charges_e": {"La": 1.52, "Pt": -1.39, "Zn": -0.25}, "mean_basin_volumes_Å3": {"La": 21.4, "Pt": 26.8, "Zn": 22.8}}, "ground_state": {"method": "r²SCAN", "program": "our DFT code", "energy_above_hull_meV_per_atom": 85, "magnetic_order": "none"}, "notes_on_the_results": {"notes": ["The remaining notes are on the crystal's structure and ground state.", "Another structure of this formula, one built by analogy in space group Immm, lies 6 meV per atom below the crystal."]}, "run_times": {"this_property": ["Our DFT code, r²SCAN single point with Bader charges (10 atoms, 400 k-points): 46 s on 4 vCPUs (AMD EPYC)."]}}